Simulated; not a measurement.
{"formula": "Ti2FeSi2", "space_group": "C2/m", "property": "magnetic ground state among collinear orders", "method": {"name": "r²SCAN", "program": "dft", "known_error": "On metals of V to Ni other than oxides and halides in our tests, it told rightly whether a magnet has a net moment or is an antiferromagnet in 82 of 96, made strong magnets' net moments 14% too large on average, and gave moments to 13 of 22 that have no magnetic order. Its competing phases and elements may have used any of our builds. Put on one zero, their energies agreed within 0.13 meV per atom in nine of ten, but about one magnetic run in fifty ended in another state."}, "notes": ["The moments are spins alone, and a site's is that within a sphere whose radius is about 0.4 of its atom's shortest bond.", "A label such as Ti1 counts that element's sites, in the structure's order.", "r²SCAN puts the magnetic metals Cr, Fe and Co too low in energy beside many of their compounds, so one that has been made can seem unstable, most of all where that element is among its competing phases.", "Plain r²SCAN's moments in the antiferromagnetic metals that we tested were about right where the measured ones are large, but 1 to 2 μB too high where those are about 2 μB or less. Plain r²SCAN also gives moments, small or large, to many metals that have no magnetic order."], "caution": "Some of these results are doubtful; see the notes after them.", "structure": {"cell": {"a": 9.352, "b": 3.768, "c": 8.957, "beta": 117.84}, "sites": [["Ti", "4i", 0.0073, 0, 0.3308], ["Ti", "4i", 0.1804, 0, 0.0972], ["Fe", "4i", 0.282, 0, 0.6273], ["Si", "4i", 0.3553, 0, 0.4191], ["Si", "4i", 0.4783, 0, 0.1222]], "relaxed_in": "r²SCAN", "starting_structure": "a calculated one from the Alexandria database"}, "values": {"magnetic_order": "antiferromagnetic", "kind_of_order_is_decided_in_this_method": true, "net_moment_μB_per_formula_unit": 0.0, "site_moments_μB": {"Ti1": [0.07, -0.07], "Ti2": [0.12, -0.12], "Fe": [1.06, -1.06]}, "list_of_orders": [{"order": "the ground state's order (spins opposed in all of the Fe–Fe pairs at 2.78 Å, all at 4.60 Å, all at 5.95 Å, none at 5.98 Å and all at 6.01 Å)", "energy_meV_per_magnetic_atom": -10.8}, {"order": "spins opposed in all of the Fe–Fe pairs at 2.78 Å, all at 4.60 Å, all at 5.95 Å, all at 5.98 Å and all at 6.01 Å (0.8 μB on Fe)", "energy_meV_per_magnetic_atom": -10.5}, {"order": "spins opposed in half of the Fe–Fe pairs at 2.78 Å, all at 4.60 Å, none at 5.95 Å, none at 5.98 Å and half at 6.01 Å", "energy_meV_per_magnetic_atom": -7.4}, {"order": "spins opposed in half of the Fe–Fe pairs at 2.78 Å, none at 4.60 Å, all at 5.95 Å, none at 5.98 Å and half at 6.01 Å (0.8 μB on Fe)", "energy_meV_per_magnetic_atom": -4.3}, {"order": "no moments", "energy_meV_per_magnetic_atom": 0}]}, "ground_state": {"method": "r²SCAN", "program": "dft", "energy_above_hull_meV_per_atom": 60}, "notes_on_the_results": {"notes": ["By their coarse meshes of k-points, the list's energies can be several meV off.", "Spins are opposed in all of the Fe–Fe pairs at 2.80 Å and in none at 3.77 Å. The spins form (001) layers 2.0 to 5.9 Å apart, two up and two down.", "This is the lowest state found from 19 collinear starts. The list's distances and energies, per Fe, are from rougher runs with fewer k-points, on the structure relaxed from parallel spins. With the two compared states relaxed and with the full k-points, this state lies 19.1 meV per Fe below the state without moments. The list leaves out further states, from −3.5 up."]}}